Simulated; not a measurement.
{"title": "Selective deposition: a molecule's loss from a full layer of ethanedithiol [1,2-ethanedithiol] on amorphous HfO₂ with 6.7 OH per nm², by heat", "notation": "A star marks what is bound to the surface. Where an atom or a bond is called the face's, it may be the layer's.", "scope": "Only a few sorts of loss were searched, and “the by-product” is whatever leaves the layer. The molecule's going back as it came isn't among them. A step that takes a proton of the face's was tried only for a molecule with one nearby. No other isomer of what leaves was searched.", "series": [{"series": "Selective deposition: a molecule's loss from a layer of ethanedithiol [1,2-ethanedithiol] on each surface, by heat", "what_changes": "the surface"}, {"series": "Selective deposition: a molecule's loss from a layer of each inhibitor on amorphous HfO₂ with 6.7 OH per nm², by heat", "what_changes": "the inhibitor"}], "method": {"slab": "The slab was cut from a glass that the learned potential PET-MAD-S 1.6 quenched from the melt, and that r²SCAN+rVV10 relaxed to zero stress. Its lower part is held, and carries three split water molecules. That potential placed the water, and annealed the slab, and r²SCAN+rVV10 then chose among several forms. It carries a layer of C₂H₅S₂ from ethanedithiol, held by S–Hf bonds, in place of some of the face's OH (ethanedithiol + OH* → C₂H₅S₂* + H₂O), with 4 in the cell, or 3.3 per nm². Learned potentials proposed that packing, and it's full by our own criterion. For each sort of loss up to three molecules were tried, from the half that the potential finds better held (or the nearest pairs, for a disulfide), and the easiest is given. A weaker one may go sooner, and the last ones later. For this record DFT relaxed all but the 49 held atoms of the slab's 133 (Hf₂₈C₈H₃₀S₈O₅₉), in a periodic cell of 11.05 by 10.82 Å at 92° (1.19 nm²) that is 32.5 Å high.", "dft": "Plane-wave PAW DFT, with a cutoff of 540 eV (around which the plane waves fade out), the Γ point alone, Gaussian smearing of 0.01 eV and a dipole correction. Each gas is one molecule in a box, at the same cutoff. Structures were converged on r²SCAN+rVV10's own forces, to 0.03 eV/Å unless a doubt says otherwise, by our optimiser, in which a learned potential only chooses the next point. Each energy is then a single point with a search for lower electronic states, magnetic ones included. The values in HSE06-D3(BJ), optB88-vdW, rev-vdW-DF2 and ωB97M-V are such single points on r²SCAN+rVV10's structures, and not those methods' own minima or saddles.", "search_for_reactions": "The sorts of reaction were chosen by rule, from the molecule's groups and the face's sites. Each was searched with the potential PET-MAD (PET-MAD-S 1.6, learned from r²SCAN without spin), with D3(BJ) added, from many conformers at a few sites of each kind, by climbing from half-made bonds and by driving them. DFT followed the likeliest paths of the likeliest sorts, going by their tops and by how firmly their products are held. A product is its own path's, and a lower one may lie at another site. A saddle has a negative curvature in DFT, and was followed down on both sides. No barrier was searched for between the layer and a path's own start. A lower path, or another reaction altogether, may exist.", "warnings": "The optimiser's points go through the program's interface for dynamics, which can warn of a trajectory's energy whenever the search jumps to an unrelated structure. A real change of electronic state at a given structure shows against its single point, and is then listed as a doubt.", "states": "All of these are r²SCAN+rVV10's, unless a key names another method. An atom's number is its place in the cell, and a bonded neighbour is any atom within about 1.3 times the sum of the covalent radii, which at a saddle can be a mere contact. Energies count from the surface before the step, with any arriving gas far away. An imaginary wavenumber is from DFT's curvature along a direction that the optimiser's model gave, so its size is a lower limit. A slab's gap and edges are those of the whole thin slab at its k-points, surface states and underside included, so they aren't the material's own. Where a molecule has no bound empty level, its LUMO is a state of its box. The dipole is the whole cell's, and is positive where its positive end is on top. Lists of vibrations hold the other atoms still, and so can give a smaller imaginary one. Positions are those of the molecule and the atoms that hold it, with the vacuum along +z."}, "known_errors": ["This method's transition states missed our check against measurements: r²SCAN+rVV10 put 18 of 19, mostly of small molecules on silicon and metals, lower against the gas than experiments do, and was off by 0.38 eV on average (76% of their mean size, or 3.7 decades in a rate at 250 °C), and rev-vdW-DF2 by 0.30 eV (59%). A second check judged r²SCAN+rVV10's mean errors by pass marks that we fixed beforehand. Its measurements are mostly of small molecules, and its desorptions mostly of weakly bound ones, near 200 K. The 55 free-energy barriers to desorption from metals were 22% off, mostly too high, which passes, but is no better than guessing one value for all (rev-vdW-DF2 was 30% off, mostly too low, and misses). Without Au and Ag r²SCAN+rVV10's error is 32%, which would miss. The 31 on bare oxides and graphite were 18% off, which passes (rev-vdW-DF2 was 29% off, and misses). The 20 prefactors of desorption were 1.5 decades off, mostly too high, which only just passes, but is no better than guessing one value for all. The 16 free-energy barriers to a first reaction on metals were 26% off, mostly too low, which misses (rev-vdW-DF2 was 26% off, mostly too low, and misses). The 14 free-energy barriers to a layer's decomposition on metals were 51% off, mostly too high, which misses, and is no better than guessing one value for all (rev-vdW-DF2 was 50% off, and misses). The worst was four times too high, in a perfect layer that left its fragments no free site, and 3 more layers gave no value. The 10 chances that a precursor reacts at a collision were 4.2 decades off, too high in 8, which misses, and is no better than guessing one value for all (rev-vdW-DF2 was 4.0 decades off, too high in 8, and misses). About half of those references are our estimates from the dose that saturates a face, whereas the calculation is for its best site. The 12 chances that H₂ or CH₄ reacts at a collision with a metal were 1.6 decades off, too high in 12, which passes (rev-vdW-DF2 was 1.0 decades off, too high in 10, and passes). The 43 full layers' densities were 27% off, which misses. On metals the outcome was right for 42 of 43 molecules that react on heating, and 18 of 27 that leave whole, which misses. Another 5 of its slowest cases hadn't ended. No rate was checked for a precursor of Mo, Ru or Hf, on a native oxide, or for any precursor on a layer.", "Outside the rates, energies are electronic ones, extrapolated to no smearing, with no zero-point, thermal or entropy terms and no spin–orbit coupling. They hold for this slab and coverage, and the slab's size wasn't varied for this case.", "The layer is one small, perfect patch, and its neighbours' rearranging adds noise to every energy. A molecule beside a gap, a step or an earlier loss may go much sooner. One that has made further bonds to the face or to its neighbours, which this layer leaves out, may go much later.", "These are calculated steps on ideal slabs, and no forecast of whether or where a film grows, even where the methods agree. A rule that we built on such steps called 22 of 50 published cases of selective deposition rightly (44%), where always saying “no selectivity” gets 25."], "doubts": ["This is one patch of 1.2 nm² of one glass, whose sites differ from each other and from other patches'.", "Some of these results are doubtful; see the notes after them."], "reactions": [{"sort": "leaving with a proton of the face's", "equation": "C₂H₅S₂* + H* → ethanedithiol", "reacting_bonds": {"where_the_path's_search_began": "with the proton of an OH bonded to three Hf, for the first molecule that was tried", "bonds_to_form": ["H93–S107"], "bonds_to_break": ["O92–H93"], "bonds_free_to_break_or_stay": ["S107–Hf64", "S107–Hf74"]}, "outcome": "One saddle was found on the path.", "values": [{"quantity": "energy of the highest saddle, from the surface before it", "eV": {"r²SCAN+rVV10": 0.84, "HSE06-D3(BJ)": 0.94, "optB88-vdW": 0.75, "rev-vdW-DF2": 0.75, "ωB97M-V": 0.93}, "agreement": "The slab's 5 methods with dispersion agree on the sign, and span 0.19 eV, or 23% of r²SCAN+rVV10's value."}, {"quantity": "reaction energy with all the products on the surface, from the surface before it", "eV": {"r²SCAN+rVV10": 0.65, "HSE06-D3(BJ)": 0.72, "optB88-vdW": 0.51, "rev-vdW-DF2": 0.56, "ωB97M-V": 0.58}, "agreement": "The slab's 5 methods with dispersion agree on the sign, and span 0.21 eV, or 32% of r²SCAN+rVV10's value."}, {"quantity": "reaction energy with the by-product in the gas, from the surface before it", "eV": {"r²SCAN+rVV10": 1.84, "HSE06-D3(BJ)": 2.08, "optB88-vdW": 1.76, "rev-vdW-DF2": 1.61, "ωB97M-V": 1.84}, "agreement": "The slab's 5 methods with dispersion agree on the sign, and span 0.47 eV, or 26% of r²SCAN+rVV10's value."}, {"quantity": "desorption energy of the by-product, which includes the surface's relaxation afterwards, with no barrier searched for", "eV": {"r²SCAN+rVV10": 1.19, "HSE06-D3(BJ)": 1.36, "optB88-vdW": 1.24, "rev-vdW-DF2": 1.06, "ωB97M-V": 1.25}, "agreement": "The slab's 5 methods with dispersion agree on the sign, and span 0.30 eV, or 25% of r²SCAN+rVV10's value."}], "states": [{"state": "the path's start", "is": "a minimum", "energy_eV": 0.15, "lengths_Å": {"H93–S107": 2.87, "O92–H93": 0.96, "S107–Hf64": 2.74, "S107–Hf74": 2.73}}, {"state": "the saddle", "is": "a saddle", "energy_eV": 0.84, "lengths_Å": {"H93–S107": 1.56, "O92–H93": 1.38, "S107–Hf64": 2.99, "S107–Hf74": 3.02}, "angles_deg": {"O92–H93–S107": 164, "Hf64–S107–H93": 100, "Hf74–S107–H93": 49}, "imaginary_wavenumber_per_cm": 798, "bonded_neighbours_Å": {"Hf64": "O57 2.04, O58 2.06, O75 2.16, O68 2.20, O81 2.21, O46 2.25, S107 2.99", "Hf74": "O66 1.97, O51 1.99, O58 2.04, O72 2.14, O92 2.22, H93 2.33, S119 2.73, S107 3.02", "O92": "Hf78 2.13, Hf74 2.22, Hf55 2.29", "H93": "S107 1.56, Hf74 2.33", "S107": "H93 1.56, C108 1.84, Hf64 2.99, Hf74 3.02"}, "bader_charges_e": {"Hf64": 2.69, "Hf74": 2.63, "O92": -1.31, "H93": 0.33, "S107": -0.46}, "gap_eV": {"r²SCAN+rVV10": 3.54, "HSE06-D3(BJ)": 4.41}, "dipole_e_Å": 0.25, "other_bonds_since_the_reactants": "Hf55–S128 formed"}, {"state": "the path's end", "is": "a minimum", "energy_eV": 0.65, "lengths_Å": {"H93–S107": 1.36, "O92–H93": 2.15, "S107–Hf64": 2.97, "S107–Hf74": 3.36}, "bonded_neighbours_Å": {"Hf64": "O57 2.04, O58 2.06, O75 2.17, O68 2.19, O81 2.21, O46 2.22, S107 2.97", "Hf74": "O66 1.98, O51 2.00, O58 2.06, O72 2.13, O92 2.14, S119 2.72", "O92": "Hf78 2.10, Hf74 2.14, Hf55 2.18", "H93": "S107 1.36", "S107": "H93 1.36, C108 1.83, Hf64 2.97"}, "bader_charges_e": {"Hf64": 2.69, "Hf74": 2.63, "O92": -1.33, "H93": 0.01, "S107": -0.08}, "gap_eV": {"r²SCAN+rVV10": 3.56, "HSE06-D3(BJ)": 4.42}, "dipole_e_Å": 0.32, "other_bonds_since_the_reactants": "Hf55–S128 formed"}, {"state": "the surface after the step", "is": "a minimum", "bonded_neighbours_Å": {"Hf64": "O57 2.03, O58 2.05, O75 2.15, O46 2.15, O68 2.18, O81 2.18", "Hf74": "O66 1.98, O51 2.00, O58 2.08, O92 2.12, O72 2.13, S119 2.70", "O92": "Hf78 2.09, Hf74 2.12, Hf55 2.17"}, "bader_charges_e": {"Hf64": 2.69, "Hf74": 2.64, "O92": -1.33}, "gap_eV": {"r²SCAN+rVV10": 3.25, "HSE06-D3(BJ)": 4.11}, "band_edges_from_the_vacuum_eV": {"r²SCAN+rVV10": {"highest_filled": -4.96, "lowest_empty": -1.71}, "HSE06-D3(BJ)": {"highest_filled": -5.45, "lowest_empty": -1.34}}, "dipole_e_Å": 0.44, "other_bonds_since_the_reactants": "Hf55–S128 formed"}, {"state": "the leaving gas", "is": "a molecule of C₂H₆S₂", "lengths_Å": {"H93–S107": 1.34}, "bonded_neighbours_Å": {"H93": "S107 1.34", "S107": "H93 1.34, C108 1.82"}, "bader_charges_e": {"H93": -0.04, "S107": 0.0}, "homo_lumo_gap_eV": {"r²SCAN+rVV10": 5.4, "HSE06-D3(BJ)": 5.87}}], "vibrations_at_its_top": {"method": "r²SCAN+rVV10, harmonic, with imaginary wavenumbers written as negative", "moving_atoms": "C2H6OS2", "zero_point_energy_less_the_reactants_eV": -0.16, "wavenumbers_per_cm": [3112, 3096, 3050, 3043, 2659, 1447, 1442, 1333, 1306, 1270, 1191, 1127, 1025, 1000, 975, 892, 751, 671, 625, 603, 452, 424, 410, 312, 260, 242, 140, 127, 101, 86, 49, 31, -779]}, "positions_Å": {"the saddle": "O46 2.81 10.18 12.60; Hf55 4.06 15.65 17.04; O57 0.44 9.89 13.71; O58 4.06 10.93 14.68; Hf64 2.19 10.06 14.75; O68 2.98 8.07 14.23; Hf74 4.42 12.54 15.88; O75 1.31 12.02 15.04; Hf78 1.65 14.18 15.13; O81 0.93 8.61 15.84; O92 2.82 13.73 16.85; H93 2.66 12.47 17.39; S107 2.53 10.93 17.60; C108 0.75 11.17 17.96; C109 0.53 11.76 19.34; S110 0.97 10.66 20.73; H111 0.29 10.18 17.86; H112 0.32 11.82 17.20; H113 1.05 12.71 19.45; H114 -0.54 11.96 19.46; H115 2.27 10.57 20.42", "the surface after the step": "O46 2.80 10.19 12.60; O51 3.55 13.64 14.43; Hf55 4.06 15.66 17.03; O57 0.42 9.88 13.68; O58 4.03 10.94 14.74; Hf64 2.19 10.04 14.65; O66 6.13 12.79 14.91; O68 3.01 8.06 14.21; O72 5.35 13.97 17.26; Hf74 4.43 12.61 15.91; O75 1.34 11.95 15.13; Hf78 1.69 14.17 15.17; O81 0.98 8.65 15.82; O92 2.94 13.82 16.82; S119 5.69 10.56 17.14"}}, {"sort": "loss of an alkene", "equation": "C₂H₅S₂* → C₂H₄S + S* + H*", "reacting_bonds": {"where_the_path's_search_began": "with a hydrogen going to an O atom bonded to three Hf, for the first molecule that was tried", "bonds_to_form": ["H113–O75"], "bonds_to_break": ["S107–C108", "C109–H113"]}, "outcome": "One saddle was found on the path.", "values": [{"quantity": "energy of the highest saddle, from the surface before it", "eV": {"r²SCAN+rVV10": 2.26, "HSE06-D3(BJ)": 2.3, "optB88-vdW": 2.28, "rev-vdW-DF2": 2.22, "ωB97M-V": 2.67}, "agreement": "The slab's 5 methods with dispersion agree on the sign, and span 0.45 eV, or 20% of r²SCAN+rVV10's value."}, {"quantity": "reaction energy with all the products on the surface, from the surface before it", "eV": {"r²SCAN+rVV10": 1.03, "HSE06-D3(BJ)": 0.97, "optB88-vdW": 1.06, "rev-vdW-DF2": 1.04, "ωB97M-V": 1.2}, "agreement": "The slab's 5 methods with dispersion agree on the sign, and span 0.23 eV, or 22% of r²SCAN+rVV10's value."}, {"quantity": "reaction energy with the by-product in the gas, from the surface before it", "eV": {"r²SCAN+rVV10": 1.77, "HSE06-D3(BJ)": 1.86, "optB88-vdW": 1.92, "rev-vdW-DF2": 1.75, "ωB97M-V": 1.96}, "agreement": "The slab's 5 methods with dispersion agree on the sign, and span 0.21 eV, or 12% of r²SCAN+rVV10's value."}, {"quantity": "desorption energy of the by-product, which includes the surface's relaxation afterwards, with no barrier searched for", "eV": {"r²SCAN+rVV10": 0.75, "HSE06-D3(BJ)": 0.89, "optB88-vdW": 0.85, "rev-vdW-DF2": 0.72, "ωB97M-V": 0.76}, "agreement": "The slab's 5 methods with dispersion agree on the sign, and span 0.17 eV, or 23% of r²SCAN+rVV10's value."}], "states": [{"state": "the saddle", "is": "a saddle", "energy_eV": 2.26, "lengths_Å": {"H113–O75": 1.09, "S107–C108": 2.26, "C109–H113": 1.62}, "angles_deg": {"C109–H113–O75": 175}, "imaginary_wavenumber_per_cm": 541, "bonded_neighbours_Å": {"O75": "H113 1.09, Hf60 2.20, Hf78 2.22, Hf64 2.49", "S107": "C108 2.26, Hf64 2.56, Hf74 2.58", "C108": "H111 1.08, H112 1.09, C109 1.40, S107 2.26", "C109": "H114 1.08, C108 1.40, S110 1.79", "H113": "O75 1.09"}, "bader_charges_e": {"O75": -1.34, "S107": -0.94, "C108": 0.0, "C109": -0.31, "H113": 0.53}, "gap_eV": {"r²SCAN+rVV10": 2.4, "HSE06-D3(BJ)": 3.15}, "dipole_e_Å": 0.12}, {"state": "the path's end", "is": "a minimum", "energy_eV": 1.03, "lengths_Å": {"H113–O75": 1.02, "S107–C108": 4.47, "C109–H113": 3.64}, "bonded_neighbours_Å": {"O75": "H113 1.02, Hf78 2.09, Hf60 2.13", "S107": "Hf64 2.55, Hf74 2.55", "C108": "H112 1.08, H111 1.08, C109 1.33", "C109": "H114 1.09, C108 1.33, S110 1.76", "H113": "O75 1.02"}, "bader_charges_e": {"O75": -1.35, "S107": -1.15, "C108": -0.01, "C109": -0.18, "H113": 0.58}, "gap_eV": {"r²SCAN+rVV10": 3.51, "HSE06-D3(BJ)": 4.36}, "dipole_e_Å": 0.16, "other_bonds_since_the_reactants": "Hf64–O75 parted"}, {"state": "the surface after the step", "is": "a minimum", "lengths_Å": {"H113–O75": 1.02}, "bonded_neighbours_Å": {"O75": "H113 1.02, Hf78 2.09, Hf60 2.13", "S107": "Hf74 2.55, Hf64 2.58", "H113": "O75 1.02"}, "bader_charges_e": {"O75": -1.35, "S107": -1.18, "H113": 0.58}, "gap_eV": {"r²SCAN+rVV10": 3.45, "HSE06-D3(BJ)": 4.32}, "band_edges_from_the_vacuum_eV": {"r²SCAN+rVV10": {"highest_filled": -5.33, "lowest_empty": -1.88}, "HSE06-D3(BJ)": {"highest_filled": -5.8, "lowest_empty": -1.48}}, "dipole_e_Å": 0.13, "other_bonds_since_the_reactants": "Hf64–O75 parted"}]}], "rates": {"about": "Rates are by transition-state theory, from each named method's energies on r²SCAN+rVV10's structures, with a value for each temperature. The spread is the range of the methods' logarithms. rev-vdW-DF2 and optB88-vdW are close kin, so their agreement shows little. Gases are ideal, with their translation, rigid rotation, symmetry number and spin. Calculated vibrations are r²SCAN+rVV10's harmonic ones, of the whole molecule and of the surface's light atoms that it engages. A small imaginary one counts as real, and any under 50 cm⁻¹ is raised to that. Estimated vibrations come from a rule of ours, which turns a gas's rigid motions into soft vibrations and is fitted to calculated ones, so their prefactors are only typical ones. On 919 calculated states, most of them outside that fit, it misses the free energy's thermal part by 12% on average (about 13-fold in a rate at 280 °C), and by far more with bulky ligands, so it's shifted to match a like calculated state where there is one. Every site is taken to cover 0.2 nm², to match the calculated one, to ignore its neighbours and to trap each molecule that strikes it while it's empty. Desorption follows from that by detailed balance. “At once” marks a constant over kT/h, about 10¹³ s⁻¹, where this theory fails and no spread is given. A reaction's rate is how fast an unreacted site is converted for good, if that were its only reaction. A layer's group that leaves as a molecule counts as lost only once it's in the gas. Tunnelling, other conformers and a weakly bound molecule's free gliding are left out, so the spread isn't the whole error. These are single steps on an ideal face, and not rates of growth.", "celsius": [150, 250, 350, 450], "reactions": [{"equation": "C₂H₅S₂* + H* → ethanedithiol", "vibrations": "calculated", "over_its_transition_state": {"log10_prefactor_per_second_at_250_C": 13.7, "arrhenius_activation_energy_eV_at_250_C": {"r²SCAN+rVV10": 0.72, "rev-vdW-DF2": 0.63, "optB88-vdW": 0.63, "HSE06-D3(BJ)": 0.82, "ωB97M-V": 0.81}, "log10_rate_constant_per_second": {"r²SCAN+rVV10": [5.1, 6.7, 7.8, 8.6], "rev-vdW-DF2": [6.2, 7.6, 8.6, 9.3], "optB88-vdW": [6.2, 7.6, 8.6, 9.3], "HSE06-D3(BJ)": [4.0, 5.8, 7.1, 8.0], "ωB97M-V": [4.1, 5.9, 7.1, 8.1], "spread": [2.2, 1.8, 1.5, 1.3]}}, "log10_reverse_rate_constant_per_second": {"r²SCAN+rVV10": [11.4, 11.6, 11.8, 11.9], "rev-vdW-DF2": [11.4, 11.6, 11.8, 11.9], "optB88-vdW": [10.8, 11.2, 11.5, 11.6], "HSE06-D3(BJ)": [11.1, 11.4, 11.6, 11.8], "ωB97M-V": [9.5, 10.1, 10.6, 10.9], "spread": [1.9, 1.5, 1.2, 1.0]}, "desorption_of_its_by_product": {"log10_prefactor_per_second_at_250_C": 17.1, "arrhenius_activation_energy_eV_at_250_C": {"r²SCAN+rVV10": 1.08, "rev-vdW-DF2": 0.95, "optB88-vdW": 1.13, "HSE06-D3(BJ)": 1.25, "ωB97M-V": 1.14}, "log10_rate_constant_per_second": {"r²SCAN+rVV10": [4.3, 6.7, 8.4, 9.6], "rev-vdW-DF2": [5.8, 8.0, 9.5, 10.5], "optB88-vdW": [3.6, 6.2, 7.9, 9.2], "HSE06-D3(BJ)": [2.2, 5.1, 7.0, 8.3], "ωB97M-V": [3.5, 6.1, 7.9, 9.1], "spread": [3.6, 2.9, 2.5, 2.2]}}, "log10_rate_per_site_per_second_if_it_were_the_only_reaction": {"r²SCAN+rVV10": [-2.0, 1.8, 4.4, 6.3], "rev-vdW-DF2": [0.7, 4.0, 6.3, 7.8], "optB88-vdW": [-1.0, 2.6, 5.1, 6.8], "HSE06-D3(BJ)": [-5.0, -0.5, 2.4, 4.6], "ωB97M-V": [-2.0, 1.9, 4.4, 6.3], "spread": [5.7, 4.5, 3.9, 3.2]}}, {"equation": "C₂H₅S₂* → C₂H₄S + S* + H*", "vibrations": "estimated", "over_its_transition_state": {"log10_prefactor_per_second_at_250_C": 13.7, "log10_rate_constant_per_second": {"r²SCAN+rVV10": [-11.8, -7.0, -3.7, -1.3], "rev-vdW-DF2": [-11.4, -6.6, -3.3, -1.0], "optB88-vdW": [-12.1, -7.2, -3.8, -1.4], "HSE06-D3(BJ)": [-12.3, -7.3, -3.9, -1.5], "ωB97M-V": [-16.7, -10.9, -7.0, -4.1], "spread": [5.3, 4.3, 3.7, 3.1]}}, "log10_rate_per_site_per_second_if_it_were_the_only_reaction": {"r²SCAN+rVV10": [-11.8, -7.0, -3.7, -1.3], "rev-vdW-DF2": [-11.4, -6.6, -3.3, -1.0], "optB88-vdW": [-12.1, -7.2, -3.8, -1.4], "HSE06-D3(BJ)": [-12.3, -7.3, -3.9, -1.5], "ωB97M-V": [-16.7, -10.9, -7.0, -4.1], "spread": [5.3, 4.3, 3.7, 3.1]}}]}, "notes_on_the_results": {"doubts": ["The layer is crowded, in that its weakest molecule gains 0.5 eV less than a lone one in r²SCAN+rVV10. Any one molecule's loss can relieve that, so a fast loss may only thin the layer."]}, "run_times": ["r²SCAN+rVV10 relaxation, with the learned potential PET-MAD choosing the steps, 3 runs (123 to 133 atoms): 60 to 83 s each on 16 vCPUs (AMD EPYC).", "r²SCAN+rVV10 single point, with a search for lower electronic states, 10 runs (123 to 133 atoms): 124 to 749 s each on 16 vCPUs (AMD EPYC, Intel Xeon).", "search for the step's paths with the learned potential PET-MAD and D3(BJ), 2 runs (133 atoms): 1,414 to 1,679 s each on 32 vCPUs (Intel Xeon).", "r²SCAN+rVV10 search for saddles and their ends in the DFT code, with the learned potential PET-MAD choosing the steps, 2 runs (133 atoms): 809 to 1,269 s each on 16 vCPUs (AMD EPYC, Intel Xeon).", "r²SCAN+rVV10 relaxation of a molecule in the DFT code, with the learned potential PET-MAD choosing the steps, 2 runs (7 to 10 atoms): 21 to 33 s each on 8 vCPUs (AMD EPYC).", "r²SCAN+rVV10 single point of a molecule in the DFT code, with a search for lower electronic states, 2 runs (7 to 10 atoms): 34 to 42 s each on 8 vCPUs (AMD EPYC, Intel Xeon).", "rev-vdW-DF2 single point of a molecule in the DFT code, with a search for lower electronic states, 2 runs (7 to 10 atoms): 15 to 23 s each on 8 vCPUs (AMD EPYC).", "optB88-vdW single point of a molecule in the DFT code, with a search for lower electronic states, 2 runs (7 to 10 atoms): 16 to 24 s each on 8 vCPUs (AMD EPYC).", "HSE06-D3(BJ) single point of a molecule in the DFT code, with a search for lower electronic states, 2 runs (7 to 10 atoms): 18 to 27 s each on 8 vCPUs (AMD EPYC).", "ωB97M-V single point of a molecule in the DFT code, with a search for lower electronic states, 2 runs (7 to 10 atoms): 46 to 62 s each on 8 vCPUs (AMD EPYC).", "rev-vdW-DF2 single point, with a search for lower electronic states (133 atoms): 75 s on 16 vCPUs (AMD EPYC).", "optB88-vdW single point, with a search for lower electronic states (133 atoms): 235 s on 16 vCPUs (Intel Xeon).", "HSE06-D3(BJ) single point, with a search for lower electronic states (133 atoms): 1,567 s on 16 vCPUs (Intel Xeon).", "ωB97M-V single point, with a search for lower electronic states (133 atoms): 1,544 s on 16 vCPUs (AMD EPYC).", "rev-vdW-DF2 single points on 3 structures in the DFT code, with a search for lower electronic states, 2 runs (133 atoms): 182 to 252 s each on 16 vCPUs (AMD EPYC).", "optB88-vdW single points on 3 structures in the DFT code, with a search for lower electronic states, 2 runs (133 atoms): 442 to 658 s each on 16 vCPUs (Intel Xeon).", "HSE06-D3(BJ) single points on 3 structures in the DFT code, with a search for lower electronic states, 2 runs (133 atoms): 1,666 to 3,851 s each on 16 vCPUs (AMD EPYC, Intel Xeon).", "ωB97M-V single points on 3 structures in the DFT code, with a search for lower electronic states, 2 runs (133 atoms): 5,142 to 12,701 s each on 16 vCPUs (AMD EPYC, Intel Xeon).", "r²SCAN+rVV10 force constants by finite differences in the DFT code, 4 runs (123 to 133 atoms): 127 to 2,973 s each on 16 vCPUs (AMD EPYC, Intel Xeon).", "r²SCAN+rVV10 force constants by finite differences in the DFT code (10 atoms): 291 s on 8 vCPUs (AMD EPYC)."]}